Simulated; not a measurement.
{"formula": "CsAg3Cl6", "space_group": "P1", "property": "orbital make-up of the electronic states", "method": {"name": "r²SCAN+rVV10, with Löwdin's projections of the states", "program": "our DFT code", "known_error": "In our tests on 61 crystals, our DFT code and VASP agreed within 0.05 eV on a centre and 1 point on a share nine times in ten, but another choice of orbitals often changes a share by 10 to 60% of itself, and typically moves a centre by 0.1 eV, or by 0.3 for an early metal's d and 0.7 for a metal's p."}, "notes": ["Our DFT code projects the states on free atoms' orbitals, made orthogonal by Löwdin's method, and our own script averages over energy, so counts and shares are approximate.", "A shell's centre is the mean energy of the middle 80% of its filled states, over all its element's atoms, and its marks are the means around their 10% and 90% points. Its count includes its share of the bonds, so a formally empty shell has one too.", "Energies are from the Fermi level, and states are counted down to −12 eV, or −17 for Cs 5p and Cl 3p. A shell may have gaps between its marks, so its centre is a mean and needn't be a level. Weight in a distant band can pull a mark far out, and the centre too.", "Densities of states are of both spins, and are converged to about 5%, except beside narrow peaks and in dips. Those at the Fermi level are averaged over about 0.1 eV, so beside a steep edge they take in its tail.", "The empty d shell of Cs isn't projected on, though those of Ca, Sr and Ba are. So the other atoms' figures take in part of that weight, and can read up to about a fifth higher than they would beside one of those three.", "The rest of the states lies in shells that aren't named, such as most elements' outer s, or in no orbital, as between the atoms. Most metals' empty p shells aren't projected on, so their neighbours' counts and shares take in part of that weight.", "These states are calculated without spin–orbit coupling, which would split Cs 5p."], "caution": "The crystal's structure or ground state is in some doubt; see the notes after the results.", "values": {"filled_shells": {"Cs 5p": {"electrons_per_atom": 6.0, "centre_eV": -6.7, "lower_mark_eV": -6.8, "upper_mark_eV": -5.8}, "Ag 4d": {"electrons_per_atom": 9.7, "centre_eV": -2.9, "lower_mark_eV": -4.7, "upper_mark_eV": -1.0}, "Cl 3p": {"electrons_per_atom": 5.5, "centre_eV": -2.52, "lower_mark_eV": -4.8, "upper_mark_eV": -0.9}}, "states_at_the_fermi_level_per_eV_per_atom": 0.09, "mean_states_per_eV_per_atom_in_ranges_from_the_fermi_level": {"−1.5 to 0 eV": 0.98, "−0.3 to 0 eV": 0.55, "0 to 0.3 eV": 0.25, "0 to 1.5 eV": 0.13}, "shares_at_the_fermi_level_percent": {"Cl 3p": 61, "Ag 4d": 36, "the rest": 3}, "states_at_the_fermi_level_per_eV_per_atom_of_its_element": {"Ag 4d": 0.11, "Cl 3p": 0.091}}, "structure": {"cell": {"a": 6.853, "b": 6.916, "c": 7.224, "alpha": 93.88, "beta": 115.96, "gamma": 118.35}, "sites": [["Cs", "1a", 0, 0, 0], ["Ag", "1a", 0.0894, 0.5634, 0.6301], ["Ag", "1a", 0.465, 0.239, 0.7121], ["Ag", "1a", 0.5011, 0.7432, 0.2474], ["Cl", "1a", 0.0243, 0.1559, 0.4991], ["Cl", "1a", 0.3416, 0.8617, 0.4669], ["Cl", "1a", 0.4647, 0.9663, -0.0009], ["Cl", "1a", 0.5334, 0.5171, 1.0004], ["Cl", "1a", 0.6271, 0.539, 0.4836], ["Cl", "1a", 0.9383, 0.4351, 0.9161]], "relaxed_in": "r²SCAN+rVV10", "starting_structure": "a calculated one from the Alexandria database"}, "ground_state": {"method": "r²SCAN+rVV10", "program": "our DFT code", "energy_above_hull_meV_per_atom": 59, "magnetic_order": "none"}, "notes_on_the_results": {"notes": ["Within 1.5 eV of the Fermi level the density of states, per eV and atom and averaged over about 0.1 eV, is highest (2.08) at the lower end of that range. Within 1.5 eV of the Fermi level it is lowest (0.000) at the upper end of that range.", "The remaining notes are on the crystal's structure and ground state.", "The ground state's bands, in r²SCAN+rVV10, touch or overlap only slightly, and that functional can close a real gap."]}, "run_times": {"this_property": ["Our DFT code, r²SCAN+rVV10 single point with density of states (10 atoms, 252 k-points, 1,716-point k-mesh for the density of states): 3.6 min on 16 vCPUs (Intel Xeon)."]}}